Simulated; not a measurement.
{"formula": "ZnTa2O6", "space_group": "Imm2", "property": "phonon spectrum", "method": {"name": "harmonic phonons by finite displacements in r²SCAN", "program": "The DFT code for the forces and phonopy 4.13 for the interpolation, with our own scripts for the force constants and sums", "known_error": "In our tests of r²SCAN on insulators without moments, the highest optical frequency at Γ, without any longitudinal shift, was typically 1.3% from the measured one (91 crystals) and the entropy at 298 K 1.2% (62), with nine in ten within about 6 and 4%, but one soft polar mode was 30% too low."}, "notes": ["The force constants are from frozen waves at 5 distinct wavevectors, on a superlattice that is at least 10 Å across. One further wave was calculated apart, and the interpolation doesn't use it.", "The LO–TO splitting is from Born charges and ε∞ found by perturbation theory with r²SCAN.", "The optical frequencies at Γ are without the shift of the longitudinal modes.", "The sums over the modes are given whether or not the crystal survives to each temperature, and leave out anharmonicity and thermal expansion.", "An instability between the calculated wavevectors could be missed, as could a weak one to a uniform strain.", "The Debye temperature is that of a Debye spectrum with the same mean frequency, and can lie far from the usual one, which rests on the sound waves.", "A negative frequency is an imaginary one.", "Wavevectors q are in the reciprocal axes of the conventional cell. After ≡ comes the shortest equivalent one.", "The values leave out spin–orbit coupling.", "The remaining notes are on the crystal's structure and ground state.", "In a wide-gap oxide of Ti, V, Nb, Ta, Mo or W, the gap in r²SCAN is typically 0 to 15% below the measured edge of absorption, by our tests."], "caution": "Some of these results are doubtful; see the notes after them.", "values": {"has_imaginary_modes": false, "highest_frequency_cm-1": 954, "optical_frequencies_at_gamma_cm-1": [81, 83, 131, 145, 167, 181, 220, 228, 272, 279, 284, 287, 288, 362, 432, 457, 482, 503, 503, 548, 627, 632, 639, 936], "highest_longitudinal_frequency_at_gamma_cm-1": 954, "frequencies_at_zone_boundary_cm-1": {"q = (0, 0, 1) ≡ (0, 1, 0)": [32, 59, 67, 78, 141, 145, 176, 201, 206, 227, 264, 270, 295, 321, 353, 360, 412, 413, 441, 460, 468, 527, 546, 598, 650, 848, 910], "q = (1/2, 0, 1/2)": [41, 78, 79, 112, 113, 150, 195, 202, 224, 230, 263, 285, 292, 315, 316, 344, 401, 424, 447, 459, 478, 531, 538, 589, 656, 862, 896], "q = (0, 1/2, 1/2)": [75, 97, 111, 125, 158, 164, 174, 199, 205, 213, 228, 256, 284, 310, 356, 372, 394, 426, 437, 462, 522, 545, 583, 593, 626, 850, 912], "q = (1/2, 1/2, 0)": [96, 97, 109, 138, 143, 175, 180, 213, 225, 245, 248, 250, 280, 338, 346, 352, 373, 410, 444, 464, 514, 524, 589, 632, 658, 846, 920]}, "dispersion_cm-1": {"(ζ, 0, 0)": {"ζ = 0": [0, 0, 0, 81, 83, 137, 167, 181, 220, 228, 259, 277, 279, 287, 288, 362, 371, 432, 481, 482, 503, 503, 627, 632, 639, 842, 936], "ζ = 1/2*": [49, 92, 112, 113, 127, 166, 191, 199, 221, 227, 253, 263, 283, 321, 324, 378, 378, 399, 432, 468, 486, 517, 580, 628, 649, 876, 887], "ζ = 1": [32, 59, 67, 78, 141, 145, 176, 201, 206, 227, 264, 270, 295, 321, 353, 360, 412, 413, 441, 460, 468, 527, 546, 598, 650, 848, 910]}, "(0, ζ, 0)": {"ζ = 0": [0, 0, 0, 83, 131, 141, 145, 167, 220, 228, 248, 272, 284, 287, 288, 362, 395, 457, 476, 482, 503, 548, 585, 627, 632, 783, 954], "ζ = 1/2*": [61, 71, 93, 128, 137, 146, 164, 192, 199, 206, 262, 272, 281, 299, 348, 359, 416, 434, 438, 479, 519, 546, 547, 629, 655, 821, 946], "ζ = 1": [32, 59, 67, 78, 141, 145, 176, 201, 206, 227, 264, 270, 295, 321, 353, 360, 412, 413, 441, 460, 468, 527, 546, 598, 650, 848, 910]}, "(0, 0, ζ)": {"ζ = 0": [0, 0, 0, 81, 83, 131, 145, 181, 189, 220, 228, 272, 279, 284, 288, 321, 432, 457, 459, 485, 503, 523, 548, 632, 639, 822, 936], "ζ = 1/2*": [-28, 47, 102, 130, 148, 157, 164, 200, 203, 206, 245, 274, 275, 307, 310, 357, 379, 439, 443, 468, 482, 548, 573, 580, 624, 861, 895], "ζ = 1": [32, 59, 67, 78, 141, 145, 176, 201, 206, 227, 264, 270, 295, 321, 353, 360, 412, 413, 441, 460, 468, 527, 546, 598, 650, 848, 910]}}, "density_of_states": {"bin_width_cm-1": 50, "percent_of_modes": [1, 8, 10, 9, 10, 12, 6, 6, 8, 6, 6, 4, 6, 1, 0, 0, 2, 2, 3, 0]}, "mean_frequency_cm-1": 356, "mean_frequency_by_element_cm-1": {"Zn": 168, "Ta": 177, "O": 447}, "debye_temperature_of_the_mean_frequency_K": 683, "widest_gap_cm-1": 125, "branch_groups": [{"branches": 25, "range_cm-1": [0, 658], "kinetic_energy_percent": {"O": 64, "Ta": 24, "Zn": 12}}, {"branches": 2, "range_cm-1": [783, 954], "kinetic_energy_percent": {"O": 98}}], "zero_point_energy_meV_per_atom": 66.3, "vibrational_free_energy_meV_per_atom": {"50 K": 66, "100 K": 64, "200 K": 54, "298 K": 37, "600 K": -52, "1000 K": -225}, "vibrational_entropy_J_per_K_mol_atoms": {"50 K": 1.6, "100 K": 5.3, "200 K": 13.5, "298 K": 20.4, "600 K": 35.3, "1000 K": 47.4}, "isochoric_heat_capacity_J_per_K_mol_atoms": {"50 K": 3.2, "100 K": 8.2, "200 K": 15.4, "298 K": 19.1, "600 K": 23.1, "1000 K": 24.2}, "isochoric_specific_heat_at_298_K_J_per_g_K": 0.329, "mean_on_site_force_constant_N_per_m": {"Zn": 135, "Ta": 479, "O": 229}, "rms_displacement_along_one_axis_at_298_K_Å": null, "rms_displacement_along_one_axis_at_0_K_Å": null, "rms_displacement_by_axis_at_298_K_Å": null}, "structure": {"cell": {"a": 5.625, "b": 7.483, "c": 5.152}, "sites": [["Zn", "2a", 0, 0, 0], ["Ta", "4d", 0, 0.2562, 0.4681], ["O", "2a", 0, 0, 0.6196], ["O", "2b", 0, 0.5, 0.352], ["O", "8e", 0.2277, 0.1842, 0.1815]], "relaxed_in": "r²SCAN", "starting_structure": "a calculated one from the Materials Project"}, "ground_state": {"method": "r²SCAN", "program": "dft", "energy_above_hull_meV_per_atom": 47, "magnetic_order": "none"}, "notes_on_the_results": {"notes": ["No mode is imaginary at the wavevectors that were calculated. Between them the interpolation dips to 28i cm⁻¹ in a few modes, which is probably its own error. Calculated directly at q = (0, 0, 2/3), where it gave 25i, the lowest mode is 38 cm⁻¹. At its other dips, calculated directly, the lowest mode is 41 cm⁻¹ at q = (0, 0, 2/5).", "The zone's boundary is listed only where a wave doubles the cell. The softest mode there has 99% of its kinetic energy on Ta, and moves the atoms mostly along b. Ta moves furthest.", "The displacements are unsettled and may be far off, and the sums at 50 to 200 K are less sure than the rest, since they rest on the longest waves, which the interpolation makes too soft.", "The dispersion's lines are in the reciprocal axes of the conventional cell, and run from Γ up to the wave that doubles the primitive cell. A point with * is interpolated, which is least sure for the lowest branches, and can make a real mode imaginary. At ζ = 0 the longitudinal modes have their shift for that direction. Here the interpolation may well make the lowest modes too soft.", "The remaining notes are on the crystal's structure and ground state.", "The crystal's relaxation began in space group Pmn2_1 with 18 atoms in the primitive cell, and ended within 0.03 Å of the higher symmetry of space group Imm2.", "The crystal lies 47 meV per atom above another structure of this formula, a measured one (COD 2002311) in space group Pbcn."]}, "run_times": {"this_property": ["r²SCAN single point, 19 runs (9 atoms): from 12 s (180 k-points) to 32 s (192 k-points) on 4 vCPUs (Intel Xeon), summing to 7.8 min.", "r²SCAN single point, 77 runs: from 8 s (18 atoms, 96 k-points) to 58 s (45 atoms, 36 k-points) on 16 vCPUs, summing to 25 min.", "r²SCAN DFPT permittivity and Born charges with their ground state (9 atoms, 75 k-points, further k-points of its own for the field's response): 50 s on 4 vCPUs (Intel Xeon).", "phonopy, phonon spectrum and thermal properties from given force constants (9 atoms): 4 s on 4 vCPUs (Intel Xeon).", "phonopy, phonon density of states from given force constants (9 atoms): 2 s on 4 vCPUs (Intel Xeon).", "phonopy, phonon dispersion from given force constants (9 atoms): 1 s on 4 vCPUs (Intel Xeon).", "Together these used 7.2 vCPU-hours."]}}